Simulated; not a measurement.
{"formula": "CuAu6Zn", "space_group": "P4/mmm", "property": "Mössbauer parameters", "of": {"nucleus": "197Au"}, "method": {"name": "r²SCAN", "program": "dft", "known_error": "Those of linear gold(I) were 11 to 38% too small, and those of square-planar gold(III) up to 1.9 mm/s off, most of all where the measured one is near zero."}, "notes": ["Spin–orbit coupling is left out, which can move the gradients at and beside Au. In our tests it moved some heavy elements' by next to nothing, and Bi's in Bi₂Se₃ by over half.", "Where the asymmetry is near 1, the signs and Vzz's axis say little."], "caution": "Some of these results are doubtful; see the notes after them.", "values": {"sites": {"Au1": {"isomer_shift_mm_per_s": null, "quadrupole_splitting_mm_per_s": -0.88, "Vzz_1e21_V_per_m2": -7.52, "asymmetry": 0.82, "Vzz_axis": "along c"}, "Au2": {"isomer_shift_mm_per_s": null, "quadrupole_splitting_mm_per_s": -0.8, "Vzz_1e21_V_per_m2": -7.58, "asymmetry": 0.08, "Vzz_axis": "at right angles to c"}}}, "structure": {"cell": {"a": 5.713, "c": 4.014}, "sites": [["Cu", "1a", 0, 0, 0], ["Au", "2f", 0, 0.5, 0], ["Au", "4k", 0.2488, 0.2488, 0.5], ["Zn", "1c", 0.5, 0.5, 0]], "relaxed_in": "r²SCAN", "starting_structure": "a calculated one from the Alexandria database"}, "ground_state": {"method": "r²SCAN", "program": "dft", "energy_above_hull_meV_per_atom": 18, "magnetic_order": "none"}, "notes_on_the_results": {"notes": ["The parameters are for atoms at rest. Velocities are for the γ ray of 77.3 keV. The splitting has the sign of eQVzz, for the ground level's tabulated quadrupole moment Q of +547 mb (Stone, IAEA, INDC(NDS)-0833, 2021). A site's number counts its element's sites in the structure's order.", "At Au1 the isomer shift comes out as +0.14 mm/s.", "At Au1, a coarser mesh of k-points changes the quadrupole splitting by 0.06 mm/s.", "At Au2 the isomer shift comes out as +0.17 mm/s.", "By Löwdin's projections in the DFT code, Au1's d orbitals hold 9.77 electrons, and dxy + dx²−y² − (dxz + dyz)/2 − dz² is +0.01, with z along the axis of Vzz; Au2's d orbitals hold 9.77 electrons, and dxy + dx²−y² − (dxz + dyz)/2 − dz² is +0.02, with z along the axis of Vzz. These counts move charge from anions to cations, so they compare only between sites with like neighbours, and to about 0.03 electron. A positive imbalance makes Vzz more positive, but uneven p orbitals, which aren't counted, often outweigh it.", "The isomer shift is against a source in Pt, from the density at the nucleus by a straight line that is fitted to the measured shifts of 12 sites. It misses those by nearly a fifth of their range, so the shift isn't given as a value."]}, "run_times": {"this_property": ["r²SCAN single point with electric field gradients (8 atoms, 2,800 k-points): 80 s on 4 vCPUs (Intel Xeon).", "r²SCAN single point with electric field gradients on a coarser k-mesh as a check (8 atoms, 1,408 k-points): 50 s on 4 vCPUs (Intel Xeon).", "r²SCAN single point (8 atoms, 648 k-points): 27 s on 4 vCPUs (AMD EPYC).", "Together these used 10 vCPU-minutes."]}}